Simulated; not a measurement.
{"formula": "YRu2Ga2C", "space_group": "P4/mmm", "property": "Mössbauer parameters", "of": {"nucleus": "99Ru"}, "method": {"name": "r²SCAN", "program": "dft", "known_error": "In our tests its isomer shifts missed 11 measured ones by 0.06 mm/s on average, of a range of 1.9."}, "notes": ["The parameters are for atoms at rest. Velocities are for the γ ray of 89.4 keV. The coupling is eQVzz, for the excited level's tabulated quadrupole moment Q of +231 mb (Stone, IAEA, INDC(NDS)-0833, 2021).", "The isomer shift is against Ru metal, from the density at the nucleus by a straight line that is fitted to the measured shifts of 11 sites. Four of those are complex ions, which we calculated in salts of our own choice. We haven't compared this nucleus's calculated couplings with measured ones.", "Where the asymmetry is near 1, the signs and Vzz's axis say little."], "structure": {"cell": {"a": 4.075, "c": 5.503}, "sites": [["Y", "1a", 0, 0, 0], ["Ru", "2e", 0, 0.5, 0.5], ["Ga", "2h", 0.5, 0.5, 0.2192], ["C", "1b", 0, 0, 0.5]], "relaxed_in": "r²SCAN", "starting_structure": "a calculated one from the Alexandria database"}, "values": {"sites": {"Ru": {"isomer_shift_mm_per_s": -0.39, "quadrupole_coupling_mm_per_s": 0.23, "Vzz_1e21_V_per_m2": 2.91, "asymmetry": 0.87, "Vzz_axis": "at right angles to c"}}}, "ground_state": {"method": "r²SCAN", "program": "dft", "energy_above_hull_meV_per_atom": 36, "magnetic_order": "none"}, "notes_on_the_results": {"notes": ["By Löwdin's projections, Ru's d orbitals hold 7.28 electrons, and dxy + dx²−y² − (dxz + dyz)/2 − dz² is −0.13, with z along the axis of Vzz. These counts move charge from anions to cations, so they compare only between sites with like neighbours, and to about 0.03 electron. A positive imbalance makes Vzz more positive, but uneven p orbitals, which aren't counted, often outweigh it."]}, "run_times": {"this_property": ["r²SCAN single point with electric field gradients (6 atoms, 4,312 k-points): 11 s on 16 vCPUs (AMD EPYC).", "r²SCAN single point with electric field gradients (6 atoms, 1,936 k-points): 15 s on 4 vCPUs (AMD EPYC).", "r²SCAN single point (6 atoms, 972 k-points): 16 s on 4 vCPUs (AMD EPYC).", "Together these used 5.0 vCPU-minutes."]}}